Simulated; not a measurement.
{"formula": "MgAg2Zn", "space_group": "I-4m2", "property": "optical response and colour of a metal", "method": {"name": "r²SCAN", "program": "dft", "known_error": "In our tests on 21 metals, its reflectance near 633 nm missed the measured one by 4 percentage points in the median, but by 19 to 28 in copper, TiN and AuAl₂, and in an earlier test by 38 in VN."}, "notes": ["The spectrum is that of independent particles, without local fields or spin–orbit coupling. The free electrons' damping isn't calculated, but taken as 0.1 eV. The transitions between bands are smeared by 0.1 eV, and their lifetimes, which would smooth peaks and dips, are left out.", "A reflectance is a flat surface's at normal incidence, and the colour is that of its mirror reflection in daylight. They and ε are means over polarisations. The film is free-standing and has that mean ε, and the sunlight is AM1.5G. The sphere is far smaller than the wavelength, and a value for a range is a mean over photon energy. The dip is the lowest clear local minimum from 390 to 750 nm, and its place is only rough.", "r²SCAN puts the filled d bands of Ag too high, so any transitions from them begin too low, in a true metal by some tenths of an eV.", "The lowest plasmon is taken as the first energy at which ε₁ rises through zero with an ε₂ under 2, or under 5 if that zero is sharp. The strongest peak of energy loss can lie far higher. Over 8 eV ε₁ often grazes zero, so the plasmon can be many eV wide, and another zero could have counted. Its energy hasn't been tested against measurement."], "caution": "The crystal's structure or ground state is in some doubt; see the notes after the results.", "structure": {"cell": {"a": 3.942, "c": 8.56}, "sites": [["Mg", "2a", 0, 0, 0], ["Ag", "2b", 0, 0, 0.5], ["Ag", "2c", 0, 0.5, 0.25], ["Zn", "2d", 0, 0.5, 0.75]], "relaxed_in": "r²SCAN", "starting_structure": "a calculated one from the Alexandria database"}, "values": {"unscreened_plasma_energy_of_free_electrons_eV": 7.37, "least_unscreened_plasma_energy_over_polarisations_eV": 5.88, "polarisation_of_plasmon_and_onset": "across c", "lowest_plasmon_eV": 8.7, "interband_onset_eV": null, "reflectance_percent": {"450 nm": 77, "550 nm": 70, "633 nm": 76, "650 nm": 77}, "permittivity_at_633_nm": {"ε1": -17, "ε2": 14}, "dip_in_reflectance": {"wavelength_nm": 530, "reflectance_percent": 70}, "interband_ε2": {"0.5 eV": 37, "0.75 eV": 59, "1 eV": 55, "1.25 eV": 30, "1.5 eV": 20, "2 eV": 14, "3 eV": 5.9, "5 eV": 2.5}, "plasmonic_quality_−ε1/ε2_at_633_nm": 1.2, "colour_CIELAB": {"L*": 88, "a*": 4, "b*": -4, "C*": 6}, "sunlight_absorbed_by_an_opaque_piece_percent": 21, "daylight_through_a_10_nm_film_percent": 23, "width_of_hyperbolic_range_eV": 0.0, "absorption_of_a_small_sphere_in_water_um2_per_um3": {"400 to 700 nm": 13, "700 to 1350 nm": 2.3}, "mean_interband_ε2_from_800_to_2500_nm": 43}, "ground_state": {"method": "r²SCAN", "program": "dft", "energy_above_hull_meV_per_atom": 15, "magnetic_order": "none"}, "notes_on_the_results": {"notes": ["The free electrons' plasma energy is 7.37 eV (8.0 across c and 5.9 along c). The plasmon is given for light polarised across c, where the crystal conducts best. With the transitions between bands, the lowest plasmon lies at 8.70 eV, where that polarisation's ε₁ rises through zero and ε₂, with the free electrons' part, is 1.6.", "Up to 8 eV, the mean ε₂ of the transitions between bands has a local peak of 60 at 0.8 eV. For light polarised across c, the ε₂ of the transitions between bands is already over 1 at 0.3 eV, the lowest energy that is looked at, so no onset is given. A clear window, in which it stays under 1 just above the plasmon, is looked for only where the plasmon lies under 5 eV.", "At 633 nm, depending on the polarisation, it reflects 77% across c and 74% along c, a contrast of 3 points.", "Between 0.5 and 5 eV, a small sphere of it in water absorbs with its most prominent peak at 4.71 eV, where its cross-section for each volume is 204 μm² per μm³ and ε is −3.1 + 2.1i. The sphere's plasmon needs ε₁ near −3.5 and a small ε₂.", "From 0.69 eV to 0.89 eV, ε₁ is negative for one polarisation and positive for another. But to count as hyperbolic it has to be larger in size than ε₂ in both, and no such range is 0.05 eV wide. Within that stretch it comes nearest at 0.79 eV, where ε is −94 + 68i across c and 12 + 77i along c.", "The remaining notes are on the crystal's structure and ground state.", "Another structure of this formula, a measured one (COD 1509668) in space group Fm-3m, lies 11 meV per atom below the crystal."]}, "run_times": {"this_property": ["r²SCAN single point with independent-particle optics (4 atoms, 864 k-points, 52 bands, k·p interpolation between the k-points): 35 s on 4 vCPUs (AMD EPYC)."]}}